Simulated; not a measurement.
{"formula": "Y4CAsSe2", "space_group": "P2/m", "property": "optical response and colour of a metal", "method": {"name": "r²SCAN", "program": "dft", "known_error": "In our tests on 21 metals, its reflectance near 633 nm missed the measured one by 4 percentage points in the median, but by 19 to 28 in copper, TiN and AuAl₂, and in an earlier test by 38 in VN."}, "notes": ["The spectrum is that of independent particles, without local fields or spin–orbit coupling. The free electrons' damping isn't calculated, but taken as 0.1 eV. The transitions between bands are smeared by 0.1 eV, and their lifetimes, which would smooth peaks and dips, are left out.", "A reflectance is a flat surface's at normal incidence, and the colour is that of its mirror reflection in daylight. They and ε are means over polarisations. The film is free-standing and has that mean ε, and the sunlight is AM1.5G. The sphere is far smaller than the wavelength, and a value for a range is a mean over photon energy. The dip is the lowest clear local minimum from 390 to 750 nm, and its place is only rough.", "The lowest plasmon is taken as the first energy at which ε₁ rises through zero with an ε₂ under 2, or under 5 if that zero is sharp. The strongest peak of energy loss can lie far higher."], "structure": {"cell": {"a": 6.895, "b": 3.927, "c": 6.984, "beta": 108.87}, "sites": [["Y", "2m", 0.2331, 0, 0.7786], ["Y", "2n", 0.2184, 0.5, 0.2132], ["C", "1a", 0, 0, 0], ["As", "1e", 0.5, 0.5, 0], ["Se", "1f", 0, 0.5, 0.5], ["Se", "1g", 0.5, 0, 0.5]], "relaxed_in": "r²SCAN", "starting_structure": "a calculated one from the Alexandria database"}, "values": {"unscreened_plasma_energy_of_free_electrons_eV": 3.53, "least_unscreened_plasma_energy_over_polarisations_eV": 3.25, "polarisation_of_plasmon_and_onset": "in the direction in which the crystal conducts best", "lowest_plasmon_eV": 1.19, "interband_onset_eV": null, "width_of_clear_window_above_plasmon_eV": 0.12, "reflectance_percent": {"450 nm": 28, "550 nm": 33, "633 nm": 30, "650 nm": 29}, "permittivity_at_633_nm": {"ε1": 9.9, "ε2": 4.5}, "dip_in_reflectance": {"wavelength_nm": 410, "reflectance_percent": 25}, "interband_ε2": {"0.5 eV": 2.9, "0.75 eV": 2.3, "1 eV": 0.95, "1.25 eV": 0.61, "1.5 eV": 0.63, "2 eV": 4.9, "3 eV": 5.0, "5 eV": 8.3}, "colour_CIELAB": {"L*": 63, "a*": -4, "b*": 5, "C*": 7}, "sunlight_absorbed_by_an_opaque_piece_percent": 66, "daylight_through_a_10_nm_film_percent": 48, "width_of_hyperbolic_range_eV": 0.0, "absorption_of_a_small_sphere_in_water_um2_per_um3": {"400 to 700 nm": 11, "700 to 1350 nm": 12}, "mean_interband_ε2_from_800_to_2500_nm": 1.3}, "ground_state": {"method": "r²SCAN", "program": "dft", "energy_above_hull_meV_per_atom": 37, "magnetic_order": "none"}, "notes_on_the_results": {"notes": ["The free electrons' plasma energy is 3.53 eV (3.7 along b, 3.6 at 34° from a and 3.2 at 15° from c). The plasmon is given for light polarised in the direction in which the crystal conducts best. With the transitions between bands, the lowest plasmon lies at 1.19 eV, where that polarisation's ε₁ rises through zero and ε₂, with the free electrons' part, is 1.5.", "Up to 8 eV, the mean ε₂ of the transitions between bands has local peaks of 7.6 at 2.4 eV and 9.4 at 5.6 eV. For light polarised in the direction in which the crystal conducts best, the ε₂ of the transitions between bands is already over 1 at 0.3 eV, the lowest energy that is looked at, so no onset is given. But it falls under 1 higher up. Counting only energies below 5 eV, it stays there longest from 0.67 eV, and that stretch ends at 1.32 eV. It stays under 1 from the plasmon up to 1.32 eV, which is a clear window of 0.12 eV.", "At 633 nm, depending on the polarisation, the reflectance runs from 29 to 31%, a contrast of 3 points by the unrounded values.", "Between 0.5 and 5 eV, a small sphere of it in water absorbs with its most prominent peak at 1.03 eV, where its cross-section for each volume is 45 μm² per μm³ and ε is −3.8 + 2.0i for the polarisation that absorbs most. The sphere's plasmon needs ε₁ near −3.5 and a small ε₂.", "From 6.29 eV to 6.85 eV, ε₁ is negative for one polarisation and positive for another, and that is the widest of several such stretches. But to count as hyperbolic it has to be larger in size than ε₂ in both, and no such range is 0.05 eV wide. Within that stretch it comes nearest at 6.55 eV, where ε is −1.0 + 8.5i at 7° from a and 0.93 + 7.6i nearly perpendicular to the ab plane."]}, "run_times": {"this_property": ["r²SCAN single point with independent-particle optics (8 atoms, 336 k-points, 168-point k-mesh for the optics, 120 bands, k·p interpolation between the k-points): 82 s on 4 vCPUs (AMD EPYC)."]}}